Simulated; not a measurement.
{"formula": "Mg4TiAu5", "space_group": "Pmmm", "property": "magnetic ground state among collinear orders", "method": {"name": "r²SCAN", "program": "dft", "known_error": "On metals with no moment on V to Ni or in an f shell in our tests, it told rightly whether a magnet has a net moment or is an antiferromagnet in 4 of 7, gave moments to 7 of 18 that have no magnetic order, and made weak magnets' moments several times too large. Its competing phases and elements may have used any of our builds. Put on one zero, their energies agreed within 0.13 meV per atom in nine of ten, but about one magnetic run in fifty ended in another state."}, "notes": ["The moments are spins alone, and a site's is that within a sphere whose radius is about 0.4 of its atom's shortest bond.", "The values with spin–orbit coupling rest on a further run, with no atom moved and the spins started along c. All the others leave it out.", "r²SCAN can give a metal moments that are too large, or that the real one lacks, and can choose the wrong order."], "caution": "Some of these results are doubtful; see the notes after them.", "structure": {"cell": {"a": 3.198, "b": 6.441, "c": 16.885}, "sites": [["Mg", "4u", 0, 0.24, 0.2005], ["Mg", "4u", 0, 0.2529, 0.4007], ["Ti", "2m", 0, 0.2753, 0], ["Au", "1d", 0.5, 0, 0.5], ["Au", "1h", 0.5, 0.5, 0.5], ["Au", "2s", 0.5, 0, 0.0904], ["Au", "2s", 0.5, 0, 0.3047], ["Au", "2t", 0.5, 0.5, 0.1071], ["Au", "2t", 0.5, 0.5, 0.298]], "relaxed_in": "r²SCAN", "starting_structure": "a calculated one from the Alexandria database"}, "values": {"magnetic_order": "antiferromagnetic", "kind_of_order_is_decided_in_this_method": false, "net_moment_μB_per_formula_unit": 0.0, "site_moments_μB": {"Ti": [0.82, -0.82]}, "with_spin_orbit": {"sizes_of_spin_moments_μB": {"Ti": 0.82}}, "without_it_on_the_same_k_points": {"sizes_of_spin_moments_μB": {"Ti": 0.84}}, "list_of_orders": [{"order": "parallel spins", "energy_meV_per_magnetic_atom": 0}, {"order": "spins opposed in none of the Ti–Ti pairs at 3.20 Å, none at 4.52 Å and all at 17.04 Å", "energy_meV_per_magnetic_atom": 5.6}, {"order": "the ground state's order (spins opposed in 1/4 of the Ti–Ti pairs at 3.20 Å, half at 4.52 Å and none at 17.04 Å)", "energy_meV_per_magnetic_atom": 27}, {"order": "spins opposed in half of the Ti–Ti pairs at 3.20 Å, half at 4.52 Å and none at 17.04 Å", "energy_meV_per_magnetic_atom": 55}, {"order": "spins opposed in all of the Ti–Ti pairs at 3.20 Å, none at 4.52 Å and all at 17.04 Å", "energy_meV_per_magnetic_atom": 134}]}, "ground_state": {"method": "r²SCAN", "program": "dft", "energy_above_hull_meV_per_atom": 13}, "notes_on_the_results": {"notes": ["By their coarse meshes of k-points, the list's energies can be several meV off.", "The crystal's relaxation began in space group P4/mmm with 10 atoms in the primitive cell, and didn't keep that symmetry.", "The magnetic order is undecided, since the lowest states are too close to rank with confidence. One of them has a net moment of 1.0 μB per formula unit, and the values are for another. Spins are parallel out to 3.20 Å, and opposed in all of the Ti–Ti pairs at 3.55 Å and in none at 4.31 Å. The spins form (010) layers 2.9 to 3.5 Å apart, two up and two down. In the usual tetragonal axes of the undistorted crystal, they are (100) layers.", "This is the lowest state found from nine collinear starts. The list's distances and energies, per Ti, are from rougher runs with fewer k-points, on the structure to which parallel spins first relaxed. With the two compared states relaxed and with the full k-points, this state lies 2.7 meV per Ti below parallel spins. The list leaves out further states, from +56 up.", "This order ends lower than in the list, after a relaxation that shifts atoms by up to 0.16 Å.", "Parallel spins gain 14.6 meV per Ti by a distortion that changes the crystal's symmetry, to which an opposed order led, and the comparison allows for that."]}}